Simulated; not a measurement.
{"formula": "Fr2PdS2", "space_group": "Immm", "property": "electric field gradients and quadrupole couplings", "method": {"name": "r²SCAN+rVV10", "program": "dft", "known_error": "In our tests on 74 crystals, 83 quadrupole couplings of various elements lay typically 10% from the measured ones, and within 25% four times in five, though small ones can be far off."}, "notes": ["The gradients are for atoms at rest. Vzz is the tensor's principal value of largest size. A coupling is the size of eQVzz/h, for the isotope's tabulated quadrupole moment Q (Stone, IAEA, INDC(NDS)-0833, 2021).", "We haven't compared a gradient at Fr with measurement, so the known error doesn't cover it.", "The values leave out spin–orbit coupling.", "The remaining notes are on the crystal's structure and ground state.", "Nearly all the compounds of Fr from which the hull is built are copies of like elements' compounds, so a missing competing phase is likelier than usual.", "The gap in r²SCAN+rVV10 is typically 20 to 30% too narrow, by our tests."], "caution": "Some of these results are doubtful; see the notes after them.", "values": {"sites": {"Fr": {"Vzz_1e21_V_per_m2": -19.3, "asymmetry": 0.95}, "Pd": {"Vzz_1e21_V_per_m2": null}, "S": {"Vzz_1e21_V_per_m2": -10.4, "asymmetry": 0.36, "Vzz_axis": "along c", "isotope": "33S", "quadrupole_coupling_size_MHz": 17.4, "highest_NQR_line_MHz": 8.89}}}, "structure": {"cell": {"a": 3.743, "b": 7.519, "c": 10.61}, "sites": [["Fr", "4i", 0, 0, 0.3093], ["Pd", "2b", 0, 0.5, 0.5], ["S", "4g", 0, 0.2009, 0]], "relaxed_in": "r²SCAN+rVV10", "starting_structure": "a guess, made by putting other elements into another crystal's structure, with its cell estimated from like compounds, by learned potentials and a fit to DFT's volumes"}, "ground_state": {"method": "r²SCAN+rVV10", "program": "dft", "energy_above_hull_meV_per_atom": 0, "magnetic_order": "none"}, "notes_on_the_results": {"notes": ["In 10²¹ V/m², Vzz comes out as −4.41 (asymmetry 0.92) at Pd. That isn't given as a value, since it's what is left of large parts that cancel, on which our codes have disagreed.", "By Löwdin's projections, S's p orbital along the axis of Vzz holds 1.86 electrons, and the two across it 1.54 each on average. These counts move charge from anions to cations, so they compare only between sites with like neighbours, and to about 0.03 electron. In our tests such counts followed large changes of a gradient, but not always those of about 10%.", "Where the asymmetry is near 1, Vzz's sign and axis say little."]}, "run_times": {"this_property": ["r²SCAN+rVV10 single point with electric field gradients (5 atoms, 288 k-points): 19 s on 4 vCPUs (Intel Xeon).", "r²SCAN+rVV10 single point (5 atoms, 288 k-points): 20 s on 4 vCPUs (Intel Xeon).", "Together these used 2.6 vCPU-minutes."]}}